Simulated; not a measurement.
{"material": "amorphous SiO₂/largely crystalline HfO₂ with an oxide layer of 75% Ba and 25% Sr", "family": "dipole layers between amorphous silica and largely crystalline hafnia", "design": {"dopant": "Sr", "codopant": "Ba", "share": 75}, "added_cations_1e14_per_cm2": {"Ba": 5.44, "Sr": 1.81}, "method": "Learned potentials made this structure. NEP89 quenched the two films, and PET-MAD relaxed them, and then, with every mass set to 25 u, melted the middle of the stack at 5000 K, held it at 3200 K for 4.5 ps, cooled it to 1400 K in 9 ps and then to 100 K, and relaxed it. r²SCAN at 500 eV (PAW, Γ point, dipole correction) then relaxed it for up to 12 steps, towards 0.12 eV/Å. Atoms tagged 0 stayed where the potentials put them, and those tagged 2 moved as one body. The undoped stacks' and crystalline oxides' values were calculated beforehand in the DFT code, with the same PAW files. A threshold shift is the vacuum step of a blank, which is the same stack with a layer of HfO₂, less this stack's.", "check_against_measurements": "This method missed its check: for six elements, differences between mean shifts were 0.32 V off, where 0.25 was allowed and predicting no change gives 0.44. That supports a large change's direction, and not its size. The other quantities are unchecked. No measured shift was compared for Ba. Measured with Sr alone, in other stacks: the most negative of five caps of unknown dose (Kirsch et al., Applied Physics Letters, 2008), whose shifts were 0.25 to 0.6 V in size (Sivasubramani et al., VLSI Symposium 2007).", "limits": "There is no silicon channel, gate metal or fixed charge, and the layer was put at the interface by hand. The potentials have no explicit long-range electrostatics. PET-MAD's energies favour large dipoles more than r²SCAN's do, so it probably exaggerates differences between layers. The slab's free faces can set its gap. The melt's height is fixed by an assumed volume for each oxide, which the added thickness mostly repeats.", "note": "This is one small glass. Its step scatters from glass to glass by 0.6 to 1.2 V, depending on the layer, so only the mean of many is a prediction. A state's shares are as the DFT code divides it among the atoms, and another division would give other shares.", "zero_of_the_shifts": "The blank only adds HfO₂ to HfO₂, which should shift nothing, yet its vacuum step lies 0.26 ± 0.05 V from that of the stack with no layer, for an unknown cause. So the zero of these shifts is unsure by about that much, and those from the blank were mostly more negative than the measured ones.", "threshold_shift_of_all_cells_V": {"mean": -1.369, "standard_error": 0.078, "cells": 128, "mean_from_the_stack_with_no_layer": -1.104}, "r2SCAN": {"vacuum_step_hafnia_less_silica_eV": -0.94, "slab_gap_eV": 4.384, "highest_filled_state_shares": {"O": 0.94, "Si": 0.01, "Hf": 0.03, "Ba": 0.02, "Sr": 0.0}, "lowest_empty_state_shares": {"O": 0.41, "Si": 0.0, "Hf": 0.57, "Ba": 0.01, "Sr": 0.01}, "threshold_shift_V": -0.067, "largest_force_left_eV_per_angstrom": 0.077, "dopants": {"Ba": {"effective_coordination_number": 5.88, "oxygen_bond_angstrom": 2.748, "share_of_its_oxygens_on_Si": 0.64, "share_of_its_oxygens_on_Hf": 0.57}, "Sr": {"effective_coordination_number": 5.49, "oxygen_bond_angstrom": 2.482, "share_of_its_oxygens_on_Si": 0.5, "share_of_its_oxygens_on_Hf": 0.5}}, "Si_O_Si_bridges": 41, "oxygens_on_one_Si": 14, "O_O_bonds": 0}, "structure_from_the_learned_potentials": {"cell_angstrom": [10.5, 10.5, 30.0], "elements": "O Si O Si O O O O O O Si O Si O O O O Si O Si O O O Si O O Si O O O O Si Si Si O O Si O Si O O O O O O O Si Si Si O Si O Si Si O Si O O O O Si O Si Si O O O O O O Si O O Hf O O Hf Hf Hf Hf O Hf O O Hf O Hf Hf Hf Hf O Hf O O O Hf O O Hf Hf O O O O O O O O O O O Hf Hf O O O O O Hf O Hf Hf O Hf Hf O O O Hf O O O O O O O Hf O O O O O O O O Ba O O O Ba O Sr O Ba Ba Sr O Ba O Ba", "tags": "0111001110100100101001000110011000001110001100011101000001111011111110112112122221121222211112211221122221221212112122212112111222211211111212111111111111111111", "positions_angstrom": [[3.092, 1.121, 7.82], [10.208, 8.316, 12.104], [5.313, 5.843, 10.076], [3.29, 0.334, 15.104], [2.183, 6.984, 6.029], [3.866, 6.94, 8.07], [1.837, 2.307, 9.728], [10.269, 7.089, 10.934], [2.187, 1.052, 11.95], [9.058, 6.115, 8.738], [2.333, 9.981, 11.37], [5.565, 9.463, 7.662], [1.804, 0.98, 8.786], [9.053, 3.328, 10.972], [3.583, 2.873, 6.006], [0.832, 9.074, 6.668], [9.073, 0.89, 9.94], [8.568, 6.41, 7.228], [1.95, 10.185, 9.776], [7.041, 9.083, 8.224], [3.903, 4.361, 8.303], [9.789, 7.698, 13.497], [1.005, 6.893, 8.341], [4.42, 4.039, 6.789], [9.868, 6.897, 6.339], [4.064, 9.371, 15.219], [5.85, 1.446, 14.11], [9.535, 0.22, 5.66], [8.294, 2.97, 8.289], [9.063, 9.4, 11.618], [1.739, 0.145, 14.828], [8.001, 0.454, 6.192], [0.483, 0.132, 6.394], [3.167, 1.306, 6.215], [6.786, 10.088, 5.454], [8.024, 4.979, 6.605], [2.656, 5.34, 11.873], [6.786, 2.079, 10.092], [5.819, 2.436, 11.304], [7.524, 7.674, 7.47], [7.779, 2.079, 6.014], [0.487, 0.898, 7.841], [3.703, 9.313, 11.725], [0.047, 3.986, 17.4], [7.997, 10.326, 7.722], [5.934, 3.531, 6.996], [3.774, 6.914, 6.425], [8.384, 2.422, 9.849], [2.696, 2.365, 11.105], [1.097, 9.16, 12.109], [7.532, 3.424, 6.938], [4.181, 5.655, 12.45], [3.947, 5.738, 9.176], [5.308, 9.598, 6.065], [4.627, 8.132, 5.714], [0.841, 7.464, 6.817], [4.285, 0.281, 5.648], [6.42, 0.09, 14.787], [7.271, 9.22, 9.823], [9.748, 8.781, 9.146], [8.83, 9.813, 10.051], [4.343, 5.45, 5.961], [10.187, 7.19, 9.31], [5.64, 5.504, 11.671], [4.284, 2.229, 10.846], [1.545, 6.032, 12.736], [2.348, 3.696, 11.935], [2.737, 5.719, 10.267], [4.187, 1.385, 14.131], [1.712, 0.873, 5.583], [0.725, 4.348, 15.91], [6.22, 1.402, 12.516], [3.718, 3.098, 22.539], [6.582, 8.348, 19.177], [6.412, 1.408, 17.186], [8.918, 8.344, 24.493], [5.474, 10.108, 16.617], [10.215, 3.093, 24.122], [2.304, 8.345, 23.021], [4.967, 3.093, 24.123], [6.439, 10.093, 22.731], [7.719, 2.769, 16.494], [7.792, 6.716, 18.714], [8.968, 6.592, 22.536], [9.067, 10.188, 20.439], [8.918, 1.346, 24.493], [10.215, 6.592, 24.121], [10.216, 10.092, 24.122], [7.552, 1.343, 23.018], [6.779, 4.897, 18.934], [5.004, 1.264, 20.651], [3.716, 2.896, 20.396], [2.497, 8.373, 20.874], [8.967, 10.092, 22.536], [3.669, 8.346, 24.497], [9.195, 3.018, 20.38], [5.219, 10.178, 18.722], [3.669, 4.85, 24.498], [2.303, 4.846, 23.022], [3.733, 6.726, 20.445], [6.786, 6.42, 12.283], [0.86, 4.844, 24.544], [3.669, 1.346, 24.496], [8.919, 4.845, 24.494], [1.19, 6.595, 22.733], [6.404, 2.77, 14.849], [8.969, 3.094, 22.535], [6.112, 8.342, 24.542], [0.094, 4.422, 20.034], [6.44, 3.093, 22.733], [10.359, 8.806, 19.866], [4.966, 10.092, 24.123], [3.755, 10.115, 20.333], [0.467, 8.198, 17.029], [6.111, 1.343, 24.544], [2.531, 1.327, 20.894], [1.19, 3.094, 22.734], [1.19, 10.095, 22.733], [7.553, 4.843, 23.018], [10.148, 1.323, 19.897], [2.302, 1.345, 23.022], [1.376, 8.434, 18.713], [4.987, 8.391, 20.472], [7.552, 8.344, 23.018], [6.459, 1.372, 19.266], [7.753, 1.411, 20.921], [9.264, 1.913, 15.792], [3.718, 10.095, 22.538], [4.966, 6.593, 24.122], [6.439, 6.593, 22.731], [3.719, 6.596, 22.538], [7.057, 4.667, 16.931], [7.785, 8.454, 20.891], [0.861, 8.344, 24.546], [7.787, 4.662, 20.746], [1.51, 3.059, 15.328], [1.509, 4.716, 18.634], [2.892, 4.808, 20.794], [2.671, 3.152, 18.619], [0.861, 1.343, 24.546], [5.401, 3.304, 19.218], [6.111, 4.842, 24.544], [6.422, 8.455, 17.089], [7.743, 10.147, 18.956], [6.052, 3.935, 11.83], [0.102, 1.714, 13.604], [1.936, 5.316, 16.561], [7.994, 2.901, 18.696], [2.232, 6.614, 18.984], [0.898, 1.267, 17.374], [10.115, 5.026, 14.954], [9.379, 5.298, 12.509], [2.519, 9.989, 18.715], [1.798, 7.688, 14.723], [8.618, 7.004, 16.204], [9.499, 6.595, 20.357], [5.238, 6.157, 19.243], [4.077, 3.532, 16.237], [3.701, 0.95, 16.567], [5.99, 8.913, 12.498]]}, "structure_after_r2SCAN": {"cell_angstrom": [10.5, 10.5, 30.0], "elements": "O Si O Si O O O O O O Si O Si O O O O Si O Si O O O Si O O Si O O O O Si Si Si O O Si O Si O O O O O O O Si Si Si O Si O Si Si O Si O O O O Si O Si Si O O O O O O Si O O Hf O O Hf Hf Hf Hf O Hf O O Hf O Hf Hf Hf Hf O Hf O O O Hf O O Hf Hf O O O O O O O O O O O Hf Hf O O O O O Hf O Hf Hf O Hf Hf O O O Hf O O O O O O O Hf O O O O O O O O Ba O O O Ba O Sr O Ba Ba Sr O Ba O Ba", "tags": "0111001110100100101001000110011000001110001100011101000001111011111110112112122221121222211112211221122221221212112122212112111222211211111212111111111111111111", "positions_angstrom": [[3.092, 1.121, 7.82], [10.205, 8.202, 12.083], [5.325, 5.809, 10.065], [3.105, 0.022, 14.854], [2.183, 6.984, 6.029], [3.866, 6.94, 8.07], [1.778, 2.284, 9.744], [10.258, 7.0, 10.912], [2.14, 0.929, 11.899], [9.058, 6.115, 8.738], [2.305, 9.877, 11.284], [5.565, 9.463, 7.662], [1.804, 0.98, 8.786], [8.96, 3.198, 10.977], [3.583, 2.873, 6.006], [0.832, 9.074, 6.668], [9.08, 0.819, 9.948], [8.568, 6.41, 7.228], [1.924, 10.139, 9.702], [7.041, 9.083, 8.224], [3.903, 4.361, 8.303], [9.783, 7.567, 13.46], [1.005, 6.893, 8.341], [4.42, 4.039, 6.789], [9.868, 6.897, 6.339], [3.881, 9.061, 14.97], [5.689, 1.131, 13.9], [9.535, 0.22, 5.66], [8.294, 2.97, 8.289], [9.057, 9.313, 11.631], [1.552, -0.178, 14.612], [8.001, 0.454, 6.192], [0.483, 0.132, 6.394], [3.167, 1.306, 6.215], [6.786, 10.088, 5.454], [8.024, 4.979, 6.605], [2.698, 5.232, 11.852], [6.751, 1.923, 9.948], [5.751, 2.221, 11.149], [7.524, 7.674, 7.47], [7.779, 2.079, 6.014], [0.487, 0.898, 7.841], [3.673, 9.184, 11.565], [-0.188, 3.596, 17.156], [7.997, 10.326, 7.722], [5.934, 3.531, 6.996], [3.774, 6.914, 6.425], [8.343, 2.325, 9.807], [2.699, 2.235, 11.085], [1.08, 9.044, 12.008], [7.532, 3.424, 6.938], [4.216, 5.59, 12.433], [3.947, 5.738, 9.176], [5.308, 9.598, 6.065], [4.627, 8.132, 5.714], [0.841, 7.464, 6.817], [4.285, 0.281, 5.648], [6.255, -0.239, 14.548], [7.271, 9.181, 9.821], [9.753, 8.748, 9.155], [8.833, 9.749, 10.072], [4.343, 5.45, 5.961], [10.194, 7.165, 9.303], [5.646, 5.328, 11.629], [4.234, 1.965, 10.675], [1.53, 5.845, 12.697], [2.537, 3.583, 11.924], [2.743, 5.679, 10.265], [4.033, 1.057, 13.89], [1.712, 0.873, 5.583], [0.489, 3.998, 15.678], [6.148, 1.154, 12.33], [3.457, 2.721, 22.274], [6.322, 7.982, 18.923], [6.218, 1.044, 16.943], [8.658, 7.968, 24.228], [5.269, 9.773, 16.378], [9.954, 2.717, 23.857], [2.043, 7.969, 22.756], [4.706, 2.717, 23.858], [6.178, 9.717, 22.466], [7.52, 2.426, 16.282], [7.529, 6.353, 18.464], [8.707, 6.216, 22.271], [8.805, 9.825, 20.182], [8.657, 0.97, 24.228], [9.954, 6.216, 23.856], [9.956, 9.716, 23.857], [7.291, 0.967, 22.753], [6.528, 4.531, 18.676], [4.748, 0.889, 20.395], [3.46, 2.519, 20.133], [2.235, 8.004, 20.61], [8.706, 9.716, 22.271], [3.408, 7.97, 24.232], [8.944, 2.65, 20.132], [4.977, 9.817, 18.468], [3.408, 4.474, 24.232], [2.042, 4.47, 22.757], [3.471, 6.348, 20.183], [6.851, 6.15, 12.26], [0.598, 4.467, 24.279], [3.408, 0.97, 24.231], [8.658, 4.469, 24.229], [0.929, 6.219, 22.468], [6.196, 2.455, 14.661], [8.708, 2.717, 22.27], [5.851, 7.966, 24.276], [-0.175, 4.056, 19.774], [6.18, 2.717, 22.468], [10.107, 8.437, 19.685], [4.706, 9.716, 23.858], [3.506, 9.75, 20.065], [0.186, 7.858, 16.868], [5.85, 0.967, 24.279], [2.276, 0.952, 20.622], [0.929, 2.717, 22.469], [0.929, 9.719, 22.468], [7.292, 4.467, 22.753], [9.881, 0.956, 19.628], [2.041, 0.968, 22.757], [1.124, 8.073, 18.534], [4.715, 8.015, 20.199], [7.291, 7.968, 22.753], [6.21, 1.014, 19.017], [7.493, 1.041, 20.659], [9.035, 1.564, 15.525], [3.457, 9.718, 22.273], [4.705, 6.216, 23.857], [6.178, 6.217, 22.466], [3.458, 6.22, 22.272], [6.826, 4.323, 16.692], [7.51, 8.089, 20.628], [0.6, 7.968, 24.28], [7.534, 4.294, 20.492], [1.265, 2.732, 15.047], [1.27, 4.334, 18.397], [2.616, 4.427, 20.526], [2.43, 2.776, 18.352], [0.6, 0.966, 24.281], [5.156, 2.934, 18.977], [5.85, 4.466, 24.279], [6.159, 8.083, 16.826], [7.5, 9.769, 18.687], [5.902, 3.726, 11.691], [-0.177, 1.344, 13.345], [1.694, 4.958, 16.345], [7.748, 2.548, 18.45], [1.981, 6.243, 18.728], [0.686, 0.899, 17.085], [9.883, 4.729, 14.764], [9.344, 5.144, 12.398], [2.283, 9.61, 18.437], [1.674, 7.393, 14.734], [8.361, 6.679, 15.971], [9.229, 6.225, 20.095], [4.972, 5.769, 18.996], [3.836, 3.218, 15.94], [3.506, 0.635, 16.318], [5.893, 8.652, 12.332]]}, "run_times": ["melt and quench of 2 cells with the learned potential PET-MAD, 64 runs (160 atoms): 3,698 to 8,943 s each on 4 vCPUs (AMD EPYC, Intel Xeon).", "r²SCAN relaxation, 128 runs (160 atoms): 133 to 767 s each on 16 vCPUs (AMD EPYC, Intel Xeon).", "HSE06 single point, 4 runs (160 atoms): 456 to 1,087 s each on 16 vCPUs (AMD EPYC, Intel Xeon)."]}